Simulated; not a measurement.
{"material": "amorphous As₁₃Te₆₃Se₂₄", "nominal_atomic_percent": {"As": 13.0, "Se": 24.0, "Te": 63.0}, "how_its_cells_were_made": "A learned potential (a NEP) cooled 6 melts of about 100 atoms (starting temperature 1200 K) at 0.7 K/ps, under 0.3 GPa, and another, PET-MAD, annealed them. VASP, in r²SCAN+rVV10 without spin, then relaxed each glass's atoms and volume at 0 K. The melts were cooled under a load, which was chosen to bring six trial glasses near their measured densities. So fast a quench leaves more disorder than a real glass has, and the composition may really crystallise or unmix.", "cell": "Number 6 of 6. One cell's values scatter about the glass's.", "atoms_in_the_cell": {"As": 12, "Se": 24, "Te": 62}, "structure": {"method": "A learned potential's quench, last relaxed in r²SCAN+rVV10 by our DFT code.", "cubic_cell_side_angstrom": 14.897, "positions_angstrom": {"As": [[4.55, 2.84, 0.1], [5.98, 8.77, 8.53], [10.2, 1.77, 0.38], [1.34, 0.28, 7.12], [2.38, 8.35, 10.14], [14.13, 11.91, 13.82], [1.99, 3.7, 12.76], [2.57, 13.32, 12.7], [3.52, 0.06, 4.28], [13.4, 9.45, 4.68], [3.3, 12.31, 9.48], [7.26, 0.55, 13.86]], "Se": [[14.13, 9.99, 12.27], [12.66, 7.35, 3.84], [3.64, 14.77, 7.27], [4.03, 6.83, 10.94], [4.19, 2.32, 3.86], [3.22, 11.22, 11.67], [3.07, 14.49, 10.62], [6.56, 4.09, 11.86], [9.75, 2.52, 2.59], [7.2, 10.88, 8.56], [9.0, 14.54, 0.33], [0.2, 13.48, 12.19], [0.29, 2.6, 14.17], [1.19, 11.13, 0.29], [8.78, 14.07, 10.05], [3.8, 2.08, 12.85], [12.43, 0.74, 0.68], [12.69, 9.21, 6.95], [3.64, 9.49, 8.35], [5.5, 0.68, 0.84], [8.75, 9.0, 13.98], [13.01, 3.9, 3.05], [13.29, 3.36, 11.16], [1.22, 0.75, 4.73]], "Te": [[6.04, 7.26, 1.82], [11.91, 0.55, 12.1], [7.24, 0.24, 6.64], [9.03, 8.23, 1.47], [4.49, 11.25, 0.78], [11.36, 12.77, 12.49], [0.72, 11.77, 8.85], [0.66, 8.21, 13.55], [5.46, 9.6, 4.46], [10.8, 12.63, 3.02], [0.48, 1.98, 10.62], [10.25, 8.53, 10.2], [9.98, 14.39, 5.62], [12.6, 13.19, 4.95], [9.67, 10.24, 4.36], [10.59, 10.76, 6.8], [1.09, 9.12, 5.52], [9.72, 5.39, 1.63], [11.34, 9.28, 13.2], [0.82, 5.49, 5.28], [6.96, 3.9, 14.39], [10.3, 5.12, 8.8], [8.35, 5.93, 11.56], [7.12, 2.83, 7.44], [1.18, 11.83, 6.13], [6.21, 14.39, 10.35], [13.15, 14.0, 8.62], [12.14, 2.6, 6.05], [6.79, 2.32, 2.92], [1.15, 6.43, 8.77], [4.95, 8.63, 14.64], [10.44, 4.22, 12.39], [5.62, 11.98, 5.84], [7.11, 11.6, 1.75], [9.17, 7.25, 7.45], [13.65, 7.26, 9.99], [14.19, 5.78, 12.26], [3.44, 6.38, 5.21], [4.18, 5.64, 7.85], [9.28, 1.31, 11.43], [1.1, 2.87, 8.03], [12.31, 10.0, 0.85], [6.27, 13.2, 12.83], [8.43, 10.53, 10.84], [2.87, 5.74, 14.36], [3.09, 10.08, 3.19], [0.58, 4.92, 2.5], [2.66, 14.31, 1.63], [0.39, 12.78, 2.12], [11.82, 11.93, 9.79], [6.85, 4.43, 4.97], [13.03, 1.35, 3.06], [4.06, 2.85, 7.87], [13.85, 7.77, 1.5], [11.66, 5.49, 14.57], [12.75, 4.8, 7.62], [1.51, 2.22, 1.48], [3.57, 5.56, 2.21], [10.95, 0.89, 7.97], [6.66, 13.52, 3.65], [9.13, 6.02, 4.9], [6.09, 8.49, 11.17]]}}, "density": {"method": "The volume that VASP's r²SCAN+rVV10 gave after the learned potential's quench.", "known_error": "It was about 4% under the measured density in 32 chalcogenide glasses and films.", "g_per_cm3": 5.38}, "thermal_conductivity": {"method": "Calculated by the harmonic theory of Allen and Feldman, in r²SCAN+rVV10 without spin, by our plane-wave PAW DFT code. That relaxed the cell's atoms again at its volume, to 0.003 eV/Å, and found its force constants by perturbation theory, at 300 eV and Γ. They were interpolated to 4×4×4 wavevectors, with the long-ranged forces of the Born charges. A mode's diffusivity sums its couplings to the others by the heat flux, and we gave that sum's delta function a Gaussian's standard deviation of 0.29 meV, which is four spacings of the lower half of the modes. The modes have Bose–Einstein statistics, and the structure is frozen at every temperature. Anharmonicity, the long free paths of sound waves, any electrons' heat and a film's interfaces are left out.", "known_error": "It usually reads low, and it failed its check on changes. For about 35 chalcogenide glasses and films at room temperature, it gave a median of about 0.75 of the measured value, and 0.6 to 1.15 for eight in ten. Most bulk selenides read about 0.7, as did Ge₂Sb₂Te₅, the best-measured film, while one laboratory's films and two Te-rich glasses mostly read high. It followed the changes among bulk Ge–Ga–Se glasses, but among like tellurides it did worse than assuming none. Other temperatures are unchecked, and many such glasses soften or crystallise below 600 K.", "cautions": ["Some of these results are doubtful; see the notes after them."], "at_300_k_w_per_m_k": 0.146, "along_x_y_and_z_at_300_k_w_per_m_k": [0.157, 0.137, 0.143], "by_temperature_w_per_m_k": {"100 K": 0.138, "150 K": 0.142, "200 K": 0.144, "250 K": 0.145, "300 K": 0.146, "400 K": 0.146, "500 K": 0.146, "600 K": 0.146}, "notes_on_the_results": {"cautions": ["In this cell, some interpolated modes away from Γ are imaginary, and are left out."]}}, "dielectric_response": {"method": "Perturbation theory in r²SCAN+rVV10 by our DFT code, on one shifted k-point, with the ions' part from the harmonic modes at Γ. One soft mode can dominate that part in a cell.", "known_error": "These weren't checked against measurements, and defect levels in a quenched cell's gap can inflate them. In 99 chalcogenide cells the electronic constant was a median 6% above that of a method in VASP, and the static one 9%. In this cell, the program warned that the k-points may be too few for this response.", "electronic_dielectric_constant": 17.6, "static_dielectric_constant": 43.9, "mean_born_charges_e": {"As": 2.42, "Se": -1.76, "Te": 0.21}}, "run_times": ["r²SCAN+rVV10 relaxation, perturbation theory with a field and Allen–Feldman sums in our DFT code (98 atoms): 1,294 s on 16 vCPUs (AMD EPYC)."]}